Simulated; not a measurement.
{"formula": "Mg6Rh5Bi", "space_group": "Immm", "property": "Bader charges", "method": {"name": "r²SCAN, with Bader's analysis of the density", "program": "our DFT code", "known_error": "In our tests on over 100 crystals, our DFT code's and VASP's mean charges of an element differed by 0.01 e in the median, and by about 0.3 e at most, in perchlorates, where our DFT code's match a calculation with all the electrons."}, "notes": ["Sites are numbered by element in the order of the structure's list, and are given only where an element's atoms differ by 0.05 e or more.", "A Bader charge is not an oxidation state: in a salt it's usually smaller, and in an alloy it also counts how the atoms share the space.", "Our own script averages the atoms' charges, and gives any maximum of the density on a bond between two like atoms of a non-metal or metalloid to those atoms.", "Electrons between the atoms, as in an electride, count as an atom's unless the density has a maximum there.", "The values leave out spin–orbit coupling."], "values": {"mean_charges_e": {"Mg": 1.58, "Rh": -1.74, "Bi": -0.79}, "charges_of_unlike_sites_e": {"Rh1": -1.86, "Rh2": -1.88, "Rh3": -1.54}, "mean_basin_volumes_Å3": {"Mg": 5.4, "Rh": 26.3, "Bi": 28.5}}, "structure": {"cell": {"a": 4.409, "b": 6.711, "c": 12.987}, "sites": [["Mg", "4g", 0, 0.2095, 0], ["Mg", "8l", 0, 0.2744, 0.3232], ["Rh", "2b", 0, 0.5, 0.5], ["Rh", "4i", 0, 0, 0.173], ["Rh", "4j", 0.5, 0, 0.347], ["Bi", "2c", 0.5, 0.5, 0]], "relaxed_in": "r²SCAN", "starting_structure": "a calculated one from the Alexandria database"}, "ground_state": {"method": "r²SCAN", "program": "our DFT code", "energy_above_hull_meV_per_atom": 42, "magnetic_order": "none"}, "run_times": {"this_property": ["Our DFT code, r²SCAN single point with Bader charges (12 atoms, 480 k-points): 12 s on 16 vCPUs (AMD EPYC)."]}}